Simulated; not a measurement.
{"formula": "TlCeSiS4", "space_group": "P-1", "property": "altermagnetism and spin splitting", "method": {"name": "r²SCAN+rVV10", "program": "dft", "known_error": "Its classing of a given order agreed with a second analysis for all 137 antiferromagnets in our tests, so it is as sure as the calculated order and structure."}, "notes": ["These values belong to the calculated collinear order, which may well not be the real one, and another order would have others.", "In the calculated order, spins are opposed in all of the Ce–Ce pairs at 4.31 Å and in none at 4.48 Å. The real crystal's pattern can be another.", "The values leave out spin–orbit coupling.", "The remaining notes are on the crystal's structure and ground state.", "r²SCAN leaves the 4f electron of trivalent Ce at the Fermi level, which can make an insulator a metal. A partly filled 4f shell has several states in r²SCAN, and a calculation can end in one that is up to 0.1 eV per atom above the lowest.", "r²SCAN+rVV10 can choose the wrong magnetic order, or give one to a crystal that really has none."], "caution": "The crystal's structure or ground state is in some doubt; see the notes after the results.", "values": {"is_altermagnet": false, "largest_spin_moment_within_a_sphere_μB": 0.99}, "structure": {"cell": {"a": 6.53, "b": 6.55, "c": 8.622, "alpha": 89.54, "beta": 72.02, "gamma": 87.76}, "sites": [["Tl", "2i", 0.2323, 0.2487, 0.0673], ["Ce", "2i", 0.2636, 0.2672, 0.5532], ["Si", "2i", 0.29, 0.7485, 0.3115], ["S", "2i", 0.0954, 0.7584, 0.1579], ["S", "2i", 0.105, 0.7365, 0.5636], ["S", "2i", 0.491, 0.5078, 0.7344], ["S", "2i", 0.4953, 0.999, 0.2787]], "relaxed_in": "r²SCAN+rVV10", "starting_structure": "a calculated one from the Alexandria database"}, "ground_state": {"method": "r²SCAN+rVV10", "program": "dft", "energy_above_hull_meV_per_atom": 0, "magnetic_order": "antiferromagnetic"}, "notes_on_the_results": {"notes": ["It isn't an altermagnet, since a translation takes one spin's atoms to the other's, which makes the two spins' bands the same at every k-point. None of the orders that were searched is one.", "The remaining notes are on the crystal's structure and ground state.", "The crystal's relaxation began in space group P2_1/m with 14 atoms in the primitive cell, and didn't keep that symmetry.", "Beside the open 4f shell of trivalent Ce, the gap in r²SCAN+rVV10 usually opens at the 4f levels, and one of this size was typically a third of HSE06's in our tests."]}}